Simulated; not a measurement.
{"formula": "WCoPt2", "space_group": "I4/mmm", "property": "plasma frequency and Fermi velocity", "method": {"name": "r²SCAN", "program": "The DFT code and BoltzTraP2 26.3.1", "known_error": "In our tests on 28 metals, its plasma frequencies missed the measured ones by 13% in the median and were mostly too high, most of all in the magnets Fe and FeSn, at 1.7 and 2.6 times the measured."}, "notes": ["BoltzTraP2 interpolated the bands from 1363 irreducible k-points. The sums over the Fermi surface are at 300 K, without spin–orbit coupling, averaged over magnetic domains. The plasma frequency is Drude's, unscreened. All electrons are taken to have one mean free path λ, which isn't calculated. Correlations that make electrons heavier are left out.", "These are the figures of the magnetic order that is given, and can change much with that order.", "The remaining notes are on the crystal's structure and ground state.", "r²SCAN puts the magnetic metals Cr, Fe and Co too low in energy beside many of their compounds, so one that has been made can seem unstable, most of all where that element is among its competing phases.", "r²SCAN can give a metal moments that are too large, or that the real one lacks, and can choose the wrong order."], "caution": "The crystal's structure or ground state is in some doubt; see the notes after the results.", "structure": {"cell": {"a": 3.802, "c": 7.876}, "sites": [["W", "2a", 0, 0, 0], ["Co", "2b", 0, 0, 0.5], ["Pt", "4d", 0, 0.5, 0.25]], "relaxed_in": "r²SCAN", "starting_structure": "a calculated one from the Alexandria database"}, "values": {"plasma_frequency_eV": 3.71, "rms_fermi_velocity_1e5_m_per_s": 3.03, "resistivity_times_mean_free_path_1e-16_ohm_m2": 12.3, "lowest_plasma_frequency_eV": 2.98, "highest_plasma_frequency_eV": 4.02, "resistivity_times_mean_free_path_along_best_axis_1e-16_ohm_m2": 10.6, "resistivity_times_mean_free_path_along_worst_axis_1e-16_ohm_m2": 18.2}, "ground_state": {"method": "r²SCAN", "program": "dft", "energy_above_hull_meV_per_atom": 105, "magnetic_order": "antiferromagnetic"}, "notes_on_the_results": {"notes": ["The plasma frequency is 4.02 eV in the ab plane and 2.98 along c, with a root mean square of 3.71. On their own k-mesh, these sums have 0.81 states per eV and atom at the Fermi level.", "The resistivity times λ is 10.6 × 10⁻¹⁶ Ω m² in the ab plane and 18.2 along c, with a harmonic mean of 12.3.", "The remaining notes are on the crystal's structure and ground state.", "In its magnetic order, a distortion strains the crystal by up to 1.2% and shifts atoms by up to 0.01 Å, which is averaged out in the structure that is given."]}, "run_times": {"this_property": ["r²SCAN single point with band energies, 6 runs (8 atoms, 810 k-points, spin-polarised): from 20 s (bands at 163 k-points) to 74 s (bands at 682 k-points) on 16 vCPUs, summing to 5.4 min.", "BoltzTraP2, band interpolation and Boltzmann transport, 3 runs (8 atoms, 12 bands): from 9 s (163 irreducible k-points) to 22 s (1,363 irreducible k-points) on 4 vCPUs (AMD EPYC), summing to 43 s.", "Together these used 89 vCPU-minutes."]}}